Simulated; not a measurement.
{"formula": "Ta3N5", "space_group": "Cmcm", "property": "point defect", "of": {"defect": "Zr on Ta's site", "site": ["Ta", "4c", 0, 0.1968, 0.25]}, "method": {"name": "r²SCAN supercell at one k-point, searched from several starting structures in PBEsol, corrected for its size, and set against HSE06's band edges, with the energies of the states that are stable or nearly so from a larger supercell of 160 atoms", "program": "VASP 6.6.1, with our DFT code for the band edges and the permittivity, and pydefect 0.10.1 for the correction", "known_error": "Twenty-four acceptors' levels were 0.26 eV from measured ones on average, and mostly too deep; formation energies were 0.5 eV off for Schottky and Frenkel pairs, nearly all in halides, and a like calculation of neutral oxygen vacancies was 0.8 eV off; those tests had no larger supercell, with which 21 acceptors' error fell from 0.22 to 0.16 eV."}, "notes": ["Where Zr has a partly filled d or f shell, its levels are less sure, since r²SCAN misplaces such a shell.", "This Zr has no valence electron left to give once the defect's charge is −1, so at +3 the further holes are on the host's atoms. Only the nearest neighbours are listed, so longer bonds may be left out. An element's sites are numbered in the order in which the structure lists them.", "The remaining notes are on the crystal's structure and ground state.", "The gap in r²SCAN is typically 20 to 30% too narrow, by our tests."], "caution": "Some of these results are doubtful; see the notes after them.", "values": {"host_band_gap_eV": 2.24, "stable_charges": [3, -1], "transition_levels": [{"charges": "+3/-1", "above_valence_band_eV": 0.67, "below_conduction_band_eV": 1.57}], "formation_energy_with_fermi_level_at_valence_band_top_eV": {"+3": -0.79, "+2": 0.17, "+1": 1.44, "-1": 1.87}, "formation_energy_with_fermi_level_in_mid_gap_eV": 0.75, "growth_for_these_energies": {"chemical_potentials_from_elements_at_0_K_eV": {"Zr": -2.89, "Ta": -1.7}, "in_equilibrium_with": ["solid TaN from the Materials Project", "solid ZrN from our own calculations"]}}, "structure": {"cell": {"a": 3.873, "b": 10.26, "c": 10.296}, "sites": [["Ta", "4c", 0, 0.1968, 0.25], ["Ta", "8f", 0, 0.1334, 0.56], ["N", "4c", 0, 0.7631, 0.25], ["N", "8f", 0, 0.047, 0.1188], ["N", "8f", 0, 0.3079, 0.0741]], "relaxed_in": "r²SCAN", "starting_structure": "a measured one from the Crystallography Open Database"}, "ground_state": {"method": "r²SCAN", "program": "our DFT code", "energy_above_hull_meV_per_atom": 0, "magnetic_order": "none"}, "notes_on_the_results": {"notes": ["Charges from +3 to −1 were calculated, in a supercell of 80 atoms whose images lie 10.3 Å apart. There, at one mean-value k-point, away from Γ, VASP relaxed 48 defect structures with PBEsol, and then, with r²SCAN, the best at each charge that the defect held. A relaxation stops, often at its first step in the second functional, once it is predicted to gain under 4 meV more in the first or 8 meV in the second, and that gain is counted. One that runs out of steps may have up to 50 meV left. The size correction (after Kumagai and Oba) uses a static permittivity of 33 to 56 by axis. Each of two sites of Ta had its own search through the charges. The numbers here are for the site Ta1, on which the defect costs least in r²SCAN, to within 0.05 eV, at a charge of +3.", "Aligned by the mean electrostatic potential, HSE06's valence-band top lies 0.43 eV below r²SCAN's, and its conduction-band bottom 0.22 eV above r²SCAN's, whose gap is 1.58 eV with the supercell's settings. These values leave out spin–orbit coupling, which hardly changes the ground state's gap. Unless it is said below, a deep level stays put while those edges move, so its depth changes by that edge's shift.", "With r²SCAN, VASP also relaxed the states that are stable or nearly so in a larger supercell, of 160 atoms whose images lie 12.9 Å apart, and corrected them likewise. That changed their energies by −0.45 eV at +3, −0.38 eV at +2, −0.32 eV at +1, −0.25 eV at 0 and 0.00 eV at −1. The results include those changes, while the structures and any other state's energy are the first cell's. Counting from the valence-band top, the first cell alone gave (+3/−1) at 0.55 eV. A still larger cell might move (+3/−1) by up to as much again, either way.", "The level (+3/−1) takes more than one electron at once (negative U), and there the charge +2 lies 0.30 eV higher, +1 lies 0.91 eV higher and 0 lies 0.66 eV higher by a hydrogen-like estimate.", "At a charge of −1, it has 6 N at 2.12 to 2.22 Å, where Ta had 6 N at 2.05 to 2.14 Å. At a charge of +3, it has 6 N at 2.10 to 2.17 Å, where Ta had 6 N at 2.05 to 2.14 Å, and 2 N atoms have moved 0.8 Å off their sites, and two N have formed a bond of 1.26 Å.", "By these energies the crystal can't form from N₂ at 1000 K and 1 bar (−1.03 eV for N), so the growth that needs the least of that gas is taken, whether or not it is the best.", "The levels on the other site are only for information, and are from r²SCAN's energies in the first supercell, counted from HSE06's valence-band top. On Ta2 it costs 0.19 eV more in mid-gap, and has (0/−1) shallow, under 0.01 eV from the valence-band top by a hydrogen-like model.", "With the Fermi level less than 0.26 eV above the valence-band top, or less than 0.37 eV below the conduction-band bottom, its energy is below zero, so it would form until it had pushed the Fermi level back.", "The functionals r²SCAN, HSE06 and DD-RSH-CAM agree that this defect can turn positive (a donor level) or negative (an acceptor level), and that it is stable at a charge of +3 and −1. A level counts here however deep it is, and needn't dope the crystal. The one level that can be compared is (+3/−1): r²SCAN, HSE06 and DD-RSH-CAM put it 30%, 35% and 38% of the way up their gaps, and differ by 8% of the gap. These results aren't independent: each hybrid starts from r²SCAN's structures and spins and tries no other charge, and r²SCAN takes HSE06's band edges.", "Across a series of dopants on Ta's site in this crystal, r²SCAN and HSE06 agree on the trend of the levels that both give as values. Among 7 dopants, 10 pairs of those levels have the same charges and lie at least 5% of the gap apart in some functional, and both put 10 of these pairs in the same order. That leaves out any level that one of them doesn't settle, on which they may agree less. On whether a dopant can turn positive, negative, both or neither anywhere in the gap, they agree for 10 of the 10 whose stable charges both give. DD-RSH-CAM has too few of those levels to be compared."]}, "run_times": {"this_property": ["Our DFT code, r²SCAN single point (16 atoms, 48 k-points): 7 s on 4 vCPUs (AMD EPYC).", "Our DFT code, HSE06 single point with band energies (16 atoms, 81 k-points, bands at 10 k-points): 2.4 min on 16 vCPUs (AMD EPYC).", "Our DFT code, r²SCAN single point with band energies (16 atoms, 96 k-points, bands at 4 k-points): 10 s on 4 vCPUs (AMD EPYC).", "Our DFT code, r²SCAN DFPT Γ-point phonons, permittivity and Born charges with their ground state (16 atoms, 80 k-points, further k-points of its own for the field's response): 58 s on 16 vCPUs (Intel Xeon).", "pydefect, finite-size charge corrections, 60 runs: 2 to 5 s each on 4 vCPUs (AMD EPYC), summing to 2.5 min.", "Its runs, timed or not, include those on the perfect crystal, and any on an element, but not those behind its hull of competing phases."]}}